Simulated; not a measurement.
{"formula": "LuRu2", "space_group": "P6_3/mmc", "property": "a calculation that gave no result", "of": {"calculation": "the spins' linear response", "settings": {"transition": "Curie", "functional": "r2SCAN"}}, "method": {"name": "the spins' linear response, for the crystal as relaxed in r²SCAN", "program": "dft"}, "caution": "The crystal's structure or ground state is in some doubt; see the notes after the results.", "structure": {"cell": {"a": 5.177, "c": 8.783}, "sites": [["Lu", "4f", "1/3", "2/3", 0.067], ["Ru", "2a", 0, 0, 0], ["Ru", "6h", 0.8284, 0.6568, 0.25]], "relaxed_in": "r²SCAN", "starting_structure": "a calculated one from the Materials Project"}, "ground_state": {"method": "r²SCAN", "program": "dft", "energy_above_hull_meV_per_atom": 0, "magnetic_order": "ferromagnetic", "kind_of_order_is_decided_in_this_method": false}, "notes_on_the_results": {"notes": ["The calculation in r²SCAN gave no ordering temperature. On the response's finer mesh some of its spins lose over half of their moment, which makes it another magnetic state, so there are no values.", "The remaining notes are on the crystal's structure and ground state.", "Learned potentials relaxed some other structures of this formula and put them higher, and DFT didn't calculate them, so one may still be lower.", "The magnetic order is undecided, since the lowest states are too close to rank with confidence. DFT often gives a metal weak moments that the real one lacks, so this one's may not be real."]}, "run_times": {"this_calculation": ["r²SCAN single point (12 atoms, 81 k-points, spin-polarised, light settings): 10 s on 4 vCPUs (AMD EPYC).", "r²SCAN single point with exchange couplings (12 atoms, 600 k-points, spin-polarised): 51 min on 16 vCPUs (AMD EPYC).", "Together these used 14 vCPU-hours."]}}